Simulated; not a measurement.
{"formula": "BaTeSe3", "space_group": "P2_1/m", "property": "refractive index and optical absorption", "method": {"name": "r²SCAN+rVV10 by independent particles, moved to HSE06's gap, without excitons, local fields, phonons or spin–orbit coupling", "program": "dft", "known_error": "In our tests on 54 crystals with direct gaps over 1.2 eV, it missed the refractive index measured below the gap by 3% on average, while Abbe numbers were about a quarter too high, and absorption near the edge was often only half the measured."}, "notes": ["Local fields, which are strong in a molecule or a molecular ion, would lower the index most along its bonds, and can halve the birefringence. If p, d or f levels of Te form a band edge, spin–orbit coupling mixes them, which can brighten a weak or forbidden transition, though not one that parity forbids, and can shrink the spread between polarisations.", "The onsets share the error of HSE06's gap. In our tests on 150 semiconductors to which it gave 1 to 4 eV, HSE06 missed the measured gap by 0.3 eV on average, and was up to about 1 eV too narrow in ionic ones.", "Coordinates of k are in the reciprocal axes of the conventional cell.", "The remaining notes are on the crystal's structure and ground state.", "Without spin–orbit coupling, a narrow gap in r²SCAN+rVV10 of a compound of Sb, Te, Hg or Tl can be too wide as well as too narrow."], "caution": "Some of these results are doubtful; see the notes after them.", "structure": {"cell": {"a": 6.071, "b": 7.195, "c": 7.576, "beta": 107.85}, "sites": [["Ba", "2e", 0.1831, 0.25, 0.2928], ["Te", "2e", 0.4667, 0.25, 0.8763], ["Se", "2e", 0.8636, 0.25, 0.8421], ["Se", "4f", 0.3055, 0.5242, 0.6727]], "relaxed_in": "r²SCAN+rVV10", "starting_structure": "a calculated one from the Alexandria database"}, "values": {"refractive_index_at_long_wavelengths": 2.78, "electronic_permittivity": 7.72, "refractive_index_at_589_nm": 3.46, "refractive_index_at_589_nm_by_polarisation": {"at 3° from c": 2.85, "nearly perpendicular to the bc plane": 3.29, "along b": 4.11}, "birefringence_at_long_wavelengths": 0.568, "birefringence_at_589_nm": 1.256, "abbe_number": null, "onset_of_direct_absorption_at_1_per_μm_eV": 1.94, "onset_above_band_gap_eV": 0.51, "onset_of_direct_absorption_at_10_per_μm_eV": 2.26, "direct_absorption_at_589_nm_per_μm": 3.0, "efficiency_of_an_ideal_solar_cell_0.5_μm_thick_by_direct_absorption_percent": 19.1}, "ground_state": {"method": "r²SCAN+rVV10", "program": "dft", "energy_above_hull_meV_per_atom": 35, "magnetic_order": "none"}, "notes_on_the_results": {"notes": ["Every transition is moved up by 0.48 eV, which makes the least direct gap 1.43 eV, as in HSE06. That is also its band gap.", "The transition across r²SCAN+rVV10's least direct gap, at the zone-boundary point k = (0.5, 0, 0), is forbidden or nearly so: its Kane energy 2|p|²/m is under 0.01 eV. The first transition at that point whose mean Kane energy is 1 eV or more lies 1.03 eV higher.", "Direct absorption that is under 1 per μm, but can still matter in a thick piece, begins at the least direct gap of 1.43 eV.", "Some polarisation reaches 1 per μm at 1.71 eV, and at 2.15 eV all of them do, a spread of 0.44 eV. The first polarisation lies along b and the last at 46° from c, 90° apart.", "Up to 8 eV, the mean ε₂, smoothed by 0.1 eV, has peaks of 8.8 at 3.1 eV and 9.2 at 5.8 eV.", "Light of 589 nm lies above the direct gap, so the index there is the real part of a complex one, which we haven't tested and which can change fast with the wavelength. The mean index rises by 0.3318 from 656 to 486 nm, for an Abbe number of 7.4, which doesn't count, since the crystal absorbs at or near those wavelengths.", "Sunlight (AM1.5G) offers 31.8 mA/cm² above the band gap of 1.43 eV, of which a film 500 nm thick on a mirror, with no reflection at its front, absorbs 18.6. With only the radiative loss of a perfect absorber with that gap, a film's efficiency would be 19.1%.", "The remaining notes are on the crystal's structure and ground state.", "The crystal lies 35 meV per atom above another structure of this formula, one built by analogy with a form of BaTeS₃, in space group Pnma."]}, "run_times": {"this_property": ["HSE06 single point with band energies (10 atoms, 48 k-points, bands at 5 k-points): 29 s on 16 vCPUs (AMD EPYC).", "r²SCAN+rVV10 single point with independent-particle optics (10 atoms, 60 k-points, 139 bands, k·p interpolation between the k-points): 83 s on 4 vCPUs (AMD EPYC).", "r²SCAN+rVV10 single point with independent-particle optics (10 atoms, 60 k-points, 1 k-point for the optics, 27 empty bands): 40 s on 4 vCPUs (AMD EPYC).", "Together these used 16 vCPU-minutes."]}}